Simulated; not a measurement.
{"formula": "UCoGa", "space_group": "P-62m", "property": "electric field gradients and quadrupole couplings", "method": {"name": "r²SCAN", "program": "dft", "known_error": "In our tests on 74 crystals, none a known magnet or with a U, 83 quadrupole couplings lay typically 10% from the measured ones, but small ones can be far off, and in four salts with nearly degenerate d orbitals Fe's Mössbauer splittings were mostly 1.6 to 3 times too large."}, "notes": ["The gradients are for atoms at rest. Vzz is the tensor's principal value of largest size. A coupling is the size of eQVzz/h, for the isotope's tabulated quadrupole moment Q (Stone, IAEA, INDC(NDS)-0833, 2021). A site's number counts its element's sites in the structure's order.", "Spin–orbit coupling is left out, which can move the gradients at and beside U. In our tests it moved some heavy elements' by next to nothing, and Bi's in Bi₂Se₃ by over half.", "The gradients are those of the magnetic state, whose order, uneven filling of the orbitals or slight distortion can give a site a gradient or an asymmetry that the structure's symmetry forbids. Where it makes a site's atoms differ, the largest is given. An NQR line leaves out the hyperfine field of that order, which would split it.", "The remaining notes are on the crystal's structure and ground state.", "A partly filled 5f shell has several states in r²SCAN, and a calculation can end in one that is up to 0.1 eV per atom above the lowest, with another gap and another ranking of the magnetic orders. In our tests, r²SCAN's volumes for metals with moments on uranium ran from 4% too small to 7% too large.", "DFT can miss strong correlation in the 5f bands of uranium, so the real states at the Fermi level may be quite different.", "r²SCAN can give a metal moments that are too large, or that the real one lacks, and can choose the wrong order."], "caution": "Some of these results are doubtful; see the notes after them.", "values": {"sites": {"U": {"Vzz_1e21_V_per_m2": null}, "Co1": {"Vzz_1e21_V_per_m2": 1.61, "asymmetry": 0.0, "isotope": "59Co", "quadrupole_coupling_size_MHz": 16.4, "highest_NQR_line_MHz": 3.51}, "Co2": {"Vzz_1e21_V_per_m2": 6.76, "asymmetry": 0.0, "isotope": "59Co", "quadrupole_coupling_size_MHz": 68.7, "highest_NQR_line_MHz": 14.7}, "Ga": {"Vzz_1e21_V_per_m2": -3.83, "asymmetry": 0.26, "Vzz_axis": "along c", "isotope": "69Ga", "quadrupole_coupling_size_MHz": 15.8, "highest_NQR_line_MHz": 8.0}}}, "structure": {"cell": {"a": 6.631, "c": 3.931}, "sites": [["U", "3f", 0.4272, 0, 0], ["Co", "1a", 0, 0, 0], ["Co", "2d", "1/3", "2/3", 0.5], ["Ga", "3g", 0.7652, 0, 0.5]], "relaxed_in": "r²SCAN", "starting_structure": "a calculated one from the Materials Project"}, "ground_state": {"method": "r²SCAN", "program": "dft", "energy_above_hull_meV_per_atom": 0, "magnetic_order": "ferrimagnetic"}, "notes_on_the_results": {"notes": ["In 10²¹ V/m², Vzz comes out as +38.5 (asymmetry 0.57) at U. That isn't given as a value, since the f shell may be partly filled, and this calculation can't be relied on for which of its orbitals are filled.", "By Löwdin's projections, Ga's p orbital along the axis of Vzz holds 0.80 electrons, and the two across it 0.73 each on average. These counts move charge from anions to cations, so they compare only between sites with like neighbours, and to about 0.03 electron. In our tests an imbalance of under 0.2 electron followed the gradient poorly.", "At Co1 and Co2, a coarser mesh of k-points may change the gradient by up to a quarter, or by 0.04 × 10²¹ V/m² where it is small.", "The remaining notes are on the crystal's structure and ground state.", "The ground state's moments on uranium are the spins alone, without the orbital moments that spin–orbit coupling brings. The real moments on uranium, and their order, may be quite different, and in many such metals they vanish."]}, "run_times": {"this_property": ["r²SCAN single point with electric field gradients, 2 runs (9 atoms, spin-polarised): 97 s (1,600 k-points) and 2.5 min (3,087 k-points) on 16 vCPUs (AMD EPYC).", "r²SCAN single point (9 atoms, 832 k-points, spin-polarised): 3.2 min on 4 vCPUs (AMD EPYC).", "Together these used 80 vCPU-minutes."]}}